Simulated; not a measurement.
{"formula": "Ba2AgZnN", "space_group": "P2_1/m", "property": "magnetic moments under pressure", "method": {"name": "r²SCAN+rVV10, from cells of slightly less and more volume with the shape and atoms relaxed, at 0 K", "program": "dft", "known_error": "In our tests of r²SCAN on three strongly magnetic metals, the net moment's fall with pressure was within 12% of the measured one in two of them, but three times too small in YFe₂, and in 29 crystals whose d ln m/d ln V was 1 or more, another meta-GGA found no magnetic order in half, and typically differed by a factor of two in the rest."}, "caution": "Some of these results are doubtful; see the notes after them.", "values": {"log_moment_slope_with_log_volume": null, "hydrostatic_bulk_modulus_GPa": 30.5}, "structure": {"cell": {"a": 7.396, "b": 4.312, "c": 8.981, "beta": 109.64}, "sites": [["Ba", "2e", 0.1836, 0.25, 0.3751], ["Ba", "2e", 0.2019, 0.25, 0.9613], ["Ag", "2e", 0.652, 0.25, 0.3033], ["Zn", "2e", 0.5508, 0.25, 0.7407], ["N", "2e", 0.8265, 0.25, 0.8316]], "relaxed_in": "r²SCAN+rVV10", "starting_structure": "a calculated one from the Alexandria database"}, "ground_state": {"method": "r²SCAN+rVV10", "program": "dft", "energy_above_hull_meV_per_atom": 75, "magnetic_order": "ferromagnetic", "kind_of_order_is_decided_in_this_method": false}, "notes_on_the_results": {"notes": ["With 2% less and more volume (steps of 0.02 in ln V), and the shape and atoms relaxed, in the same magnetic order, the pressure changes by +0.62 and −0.60 GPa, which is a bulk modulus of 30.5 GPa. Each 1% of volume changes a by 0.51%, b by 0.13% and c by 0.36%, and the angles too.", "The integral of the spin density's size, which is 0.08 μB per atom, changes by −7.57% when squeezed and by −0.46% when stretched. Those make no single slope, as where the spin state changes. The squeezed side alone gives a d ln m/d ln V of 3.79 and the stretched side −0.23, and neither counts as a result.", "The remaining notes are on the crystal's structure and ground state.", "The magnetic order is undecided, since no order with opposed spins was tried. DFT often gives a metal weak moments that the real one lacks, so this one's may not be real."]}, "run_times": {"this_property": ["r²SCAN+rVV10 relaxation in a fixed cell, 7 runs (10 atoms, 336 k-points, spin-polarised): from 49 s (4 steps) to 2.4 min (3 steps) on 16 vCPUs, summing to 12 min."]}}